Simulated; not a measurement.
{"formula": "Cu2CdSiTe2Se2", "space_group": "Fmm2", "property": "point defect", "of": {"defect": "Li on Cd's site"}, "method": {"name": "r²SCAN+rVV10 supercell at one k-point, searched from several starting structures in PBEsol, corrected for its size, and set against HSE06's band edges", "program": "VASP 6.6.1, with our DFT code for the band edges and the permittivity, and pydefect 0.10.1 for the correction", "known_error": "Twenty-four acceptors' levels were 0.26 eV from measured ones on average, and mostly too deep; formation energies were 0.5 eV off for Schottky and Frenkel pairs, nearly all in halides, and a like calculation of neutral oxygen vacancies was 0.8 eV off."}, "notes": ["Charges from +1 to −1 were calculated, in a supercell of 48 atoms whose images lie 11.0 Å apart. There, at one mean-value k-point, away from Γ, VASP relaxed seven defect structures with PBEsol, and then, with r²SCAN+rVV10, the best at each charge that the defect held. A relaxation stops, often at its first step in the second functional, once it is predicted to gain under 4 meV more in the first or 8 meV in the second, and that gain is counted. One that runs out of steps may have up to 50 meV left. The size correction (after Kumagai and Oba) uses a static permittivity of 11.5 to 12.5 by axis.", "Only the nearest neighbours are listed, so longer bonds may be left out.", "The remaining notes are on the crystal's structure and ground state.", "r²SCAN+rVV10 puts Cu's and Ag's filled d levels too high, so such a compound's gap is typically 0.6 to 1.1 eV too narrow, and can close."], "caution": "Some of these results are doubtful; see the notes after them.", "structure": {"cell": {"a": 8.347, "b": 8.419, "c": 11.27}, "sites": [["Cu", "8b", 0.25, 0.25, 0], ["Cd", "4a", 0, 0, 0.2271], ["Si", "4a", 0, 0, 0.7296], ["Te", "8c", 0, 0.2308, 0.8715], ["Se", "8d", 0.2215, 0, 0.6047]], "relaxed_in": "r²SCAN+rVV10", "starting_structure": "a calculated one from the Open Quantum Materials Database"}, "values": {"host_band_gap_eV": 1.18, "stable_charges": [0, -1], "transition_levels": [{"charges": "0/-1", "above_valence_band_eV": 0.04, "below_conduction_band_eV": 1.14, "kind": "shallow acceptor"}], "formation_energy_with_fermi_level_at_valence_band_top_eV": {"0": 0.63, "-1": 0.68}, "formation_energy_with_fermi_level_in_mid_gap_eV": 0.09, "growth_for_these_energies": {"favours_the_defect": "most", "chemical_potentials_from_elements_at_0_K_eV": {"Li": -2.01, "Cd": -0.9}, "in_equilibrium_with": ["the phases into which the crystal would decompose, in its place", "solid CdTe from the Materials Project", "solid Cu₄Si from our own calculations", "solid Cu₇Te₄ from OQMD", "solid SiSe₂ (structure by analogy)", "solid Cd₄SiSe₆ from the Materials Project", "solid Li₂CdSiSe₄ from Alexandria"]}}, "ground_state": {"method": "r²SCAN+rVV10", "program": "our DFT code", "energy_above_hull_meV_per_atom": 32, "magnetic_order": "none"}, "notes_on_the_results": {"notes": ["Aligned by the mean electrostatic potential, HSE06's valence-band top lies 0.47 eV below r²SCAN+rVV10's, and its conduction-band bottom 0.14 eV above r²SCAN+rVV10's, whose gap is 0.57 eV with the supercell's settings. These values leave out spin–orbit coupling, which narrows the ground state's gap by 0.09 eV. Unless it is said below, a deep level stays put while those edges move, so its depth changes by that edge's shift.", "The level (0/−1) is shallow: no deeper state of its hole was found by a search that began in PBEsol, and a hydrogen-like model with a calculated band mass of 0.48 free-electron masses binds it by roughly 0.044 eV.", "At a charge of −1, it has 2 Se at 2.59 Å and 2 Te at 2.75 Å, where Cd had 2 Se at 2.70 Å and 2 Te at 2.79 Å.", "These energies put the crystal 32 meV per atom above its competing phases of other formulas, so it is taken as level with them, which narrows the chemical potentials' range or fixes them.", "With the Fermi level less than 0.51 eV below the conduction-band bottom its energy is below zero, so it would form until it had pushed the Fermi level back."]}, "run_times": {"this_property": ["Our DFT code, r²SCAN single point, 2 runs (8 atoms): 12 s (4×4×4 k-mesh) and 23 s (200 k-points) on 4 vCPUs (AMD EPYC).", "Our DFT code, r²SCAN single point with band energies, 4 runs (8 atoms): from 16 s (5×5×5 k-mesh, bands at 4 k-points) to 46 s (128 k-points, bands at 110 k-points) on 4 vCPUs (AMD EPYC), summing to 99 s.", "Our DFT code, HSE06 single point with band energies (8 atoms, 75 k-points, bands at 1 k-point): 63 s on 16 vCPUs (AMD EPYC).", "Our DFT code, r²SCAN DFPT Γ-point phonons, permittivity and Born charges with their ground state (8 atoms, 200 k-points, further k-points of its own for the field's response): 97 s on 16 vCPUs (AMD EPYC).", "pydefect, finite-size charge corrections, 6 runs: 2 s each on 4 vCPUs (AMD EPYC), summing to 12 s.", "Its runs, timed or not, include those on the perfect crystal, and any on an element, but not those behind its hull of competing phases."]}}